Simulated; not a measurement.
{"formula": "Ba2Pd6GaGe", "space_group": "C2/m", "property": "optical response and colour of a metal", "method": {"name": "r²SCAN", "program": "dft", "known_error": "In our tests on 21 metals, its reflectance near 633 nm missed the measured one by 4 percentage points in the median, but by 19 to 28 in copper, TiN and AuAl₂, and in an earlier test by 38 in VN."}, "notes": ["The spectrum is that of independent particles, without local fields or spin–orbit coupling. The free electrons' damping isn't calculated, but taken as 0.1 eV. The transitions between bands are smeared by 0.1 eV, and their lifetimes, which would smooth peaks and dips, are left out.", "A reflectance is a flat surface's at normal incidence, and the colour is that of its mirror reflection in daylight. They and ε are means over polarisations. The film is free-standing and has that mean ε, and the sunlight is AM1.5G. The sphere is far smaller than the wavelength, and a value for a range is a mean over photon energy.", "The lowest plasmon is taken as the first energy at which ε₁ rises through zero with an ε₂ under 2, or under 5 if that zero is sharp. The strongest peak of energy loss can lie far higher. Over 8 eV ε₁ often grazes zero, so the plasmon can be many eV wide, and another zero could have counted. Its energy hasn't been tested against measurement."], "values": {"unscreened_plasma_energy_of_free_electrons_eV": 3.04, "least_unscreened_plasma_energy_over_polarisations_eV": 2.72, "polarisation_of_plasmon_and_onset": "in the direction in which the crystal conducts best", "lowest_plasmon_eV": 10.5, "interband_onset_eV": null, "reflectance_percent": {"450 nm": 55, "550 nm": 51, "633 nm": 49, "650 nm": 49}, "permittivity_at_633_nm": {"ε1": 3.4, "ε2": 17}, "interband_ε2": {"0.5 eV": 39, "0.75 eV": 31, "1 eV": 18, "1.25 eV": 18, "1.5 eV": 17, "2 eV": 17, "3 eV": 10, "5 eV": 4.4}, "colour_CIELAB": {"L*": 77, "a*": -1, "b*": -4, "C*": 4}, "sunlight_absorbed_by_an_opaque_piece_percent": 48, "daylight_through_a_10_nm_film_percent": 25, "width_of_hyperbolic_range_eV": 0.0, "absorption_of_a_small_sphere_in_water_um2_per_um3": {"400 to 700 nm": 17, "700 to 1350 nm": 6.6}, "mean_interband_ε2_from_800_to_2500_nm": 23}, "structure": {"cell": {"a": 12.297, "b": 5.741, "c": 8.146, "beta": 130.63}, "sites": [["Ba", "4i", 0.2541, 0, 0.8057], ["Pd", "4i", 0.249, 0, 0.3695], ["Pd", "8j", 0.0297, 0.2449, 0.2858], ["Ga", "2a", 0, 0, 0], ["Ge", "2d", 0, 0.5, 0.5]], "relaxed_in": "r²SCAN", "starting_structure": "a calculated one from the Alexandria database"}, "ground_state": {"method": "r²SCAN", "program": "dft", "energy_above_hull_meV_per_atom": 33, "magnetic_order": "none"}, "notes_on_the_results": {"notes": ["The free electrons' plasma energy is 3.04 eV (3.3 at 6° from a, 3.0 along b and 2.7 nearly perpendicular to the ab plane). The plasmon is given for light polarised in the direction in which the crystal conducts best. That polarisation's ε₁ first rises through zero at 1.07 eV, but with an ε₂ of 20 that is too damped to count as a plasmon. The lowest zero that is sharp, or has little loss, is the plasmon at 10.50 eV.", "For light polarised in the direction in which the crystal conducts best, the ε₂ of the transitions between bands is already over 1 at 0.3 eV, the lowest energy that is looked at, so no onset is given. A clear window, in which it stays under 1 just above the plasmon, is looked for only where the plasmon lies under 5 eV.", "At 633 nm, by axis, ε is −0.86 + 17i at 17° from c, 4.9 + 17i along b and 6.2 + 18i at 58° from a. Depending on the polarisation, the reflectance runs from 47 to 52%, a contrast of 5 points.", "The absorption of a small sphere of it in water has no strong, clear peak between 0.5 and 5 eV, but rises to 83 μm² per μm³ by 5 eV. The sphere's plasmon needs ε₁ near −3.5 and a small ε₂.", "From 5.37 eV to 8 eV, the highest that is looked at, ε₁ is negative for one polarisation and positive for another, and that is the widest of several such stretches. But to count as hyperbolic it has to be larger in size than ε₂ in both, and no such range is 0.05 eV wide. Within that stretch it comes nearest at 5.95 eV, where ε is −0.66 + 4.0i along c and 0.55 + 3.3i along b."]}, "run_times": {"this_property": ["r²SCAN single point with independent-particle optics (10 atoms, 288 k-points, 144-point k-mesh for the optics, 181 bands, k·p interpolation between the k-points): 49 s on 16 vCPUs (AMD EPYC)."]}}